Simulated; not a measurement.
{"formula": "In2Te3", "space_group": "C2/m", "property": "relaxed structure and formation energy", "method": {"name": "r²SCAN+rVV10", "program": "dft"}, "notes": ["A learned potential took the relaxation's first steps, and DFT finished it. No distortion of lower symmetry was looked for, except any that an order of spins or orbitals brings, so the crystal may be unstable against one.", "The values with spin–orbit coupling rest on a further run, with no atom moved. All the others leave it out.", "The hull is built from a list of measured and predicted phases of these elements, in the same method. Most of those were relaxed by a learned potential and then loosely by DFT, which in a few left the potential's cell as it was.", "A label such as In1 counts that element's sites, in the structure's order.", "The formation energy is relative to fcc In and trigonal Te."], "caution": "Some of these results are doubtful; see the notes after them.", "values": {"formation_energy_eV_per_atom": -0.344, "energy_above_hull_meV_per_atom": 76, "cohesive_energy_eV_per_atom": 2.9, "band_gap_eV": 0.0, "states_at_fermi_level_per_eV_per_atom": 0.14, "unenhanced_sommerfeld_coefficient_mJ_per_K2_per_mol_of_atoms": 0.33, "density_g_per_cm3": 6.26, "volume_Å3_per_atom": 32.5, "magnetic_order": "none", "formation_energy_with_spin_orbit_eV_per_atom": -0.344, "band_gap_with_spin_orbit_eV": 0.0, "states_at_fermi_level_with_spin_orbit_per_eV_per_atom": 0.19, "dimensions_of_bonding": 3, "is_polar": false, "nearest_neighbours_Å": {"In–Te": 2.87}, "neighbours": {"In1": "6 Te (4 at 2.96 and 2 at 3.05 Å) [InTe₆ octahedron]", "In2": "6 Te (4 at 2.98 and 2 at 2.99 Å) [InTe₆ octahedron]", "In3": "6 Te (2 at 2.87, 2 at 2.92 and 2 at 3.23 Å)", "Te1": "4 In (2 at 2.92, 1 at 2.99 and 1 at 3.05 Å)", "Te2": "4 In at 2.87 to 3.23 Å"}, "shortest_distances_of_other_pairs_Å": {"In–In": 3.69}, "lowest_mixture_of_other_formulas": [{"formula": "In7Te10", "space_group": "R32", "share_of_atoms": 0.907, "formation_energy_eV_per_atom": -0.424, "structure_is_from": "the Materials Project"}, {"formula": "In2Te5", "space_group": "I4/m", "share_of_atoms": 0.093, "formation_energy_eV_per_atom": -0.309, "structure_is_by_analogy": true}], "energy_above_that_mixture_meV_per_atom": 69}, "measured": ["Measured on In2Te3 (sphalerite, high-temperature, F-43m): band gap 1.0 eV (298 K, approximate).", "Measured on In2Te3 (α, F-43m): band gap 1.1 eV (298 K).", "Measured on In2Te3 (F-43m): band gap 1.0 eV (298 K).", "Measured on In2Te3 (F-43m): cohesive energy 2.72 eV per atom (heats of formation).", "Measured on In2Te3 (sphalerite, F-43m): density 5.8 g/cm³ (high-temperature form).", "Measured on In2Te3 (F-43m): density 5.8 g/cm³.", "Measured on In2Te3 (α, sphalerite, F-43m): density 5.79 g/cm³.", "Measured on In2Te3 (F-43m): formation enthalpy -191.7 kJ/mol.", "Measured on In2Te3 (F-43m): formation enthalpy -47 kcal/mol, or -0.408 eV/atom (298 K).", "Measured on In2Te3 (F-43m): formation enthalpy -47.4 kcal/mol (298 K, combustion calorimetry).", "Measured on In2Te3 (F-43m): volume 35.18 Å³/atom (diffraction)."], "structure": {"cell": {"a": 7.325, "b": 12.788, "c": 7.394, "beta": 110.22}, "sites": [["In", "2a", 0, 0, 0], ["In", "2d", 0, 0.5, 0.5], ["In", "4g", 0, 0.3558, 0], ["Te", "4i", 0.2338, 0, 0.7293], ["Te", "8j", 0.2386, 0.3363, 0.7644]], "relaxed_in": "r²SCAN+rVV10", "before_relaxation": {"source": "a calculated one from the Alexandria database", "space_group": "C2/m", "cell": {"a": 7.436, "b": 13.054, "c": 7.528, "beta": 110.62}, "sites": [["In", "2a", 0, 0, 0], ["In", "2d", 0, 0.5, 0.5], ["In", "4g", 0, 0.3588, 0], ["Te", "4i", 0.2326, 0, 0.7283], ["Te", "8j", 0.2369, 0.3376, 0.7685]]}}, "notes_on_the_results": {"notes": ["The states at the Fermi level are averaged over about 0.1 eV. Its bands overlap so little that this average may be what gives it most of them, so they and the Sommerfeld coefficient are only rough.", "Through their 6 Te, In1 and In3 each share edges with 8 In, and corners with 2 In (In–Te–In 172 to 174°). Through its 6 Te, In2 shares edges with 6 In, and corners with 6 In (In–Te–In 172 to 174°).", "The crystal lies 76 meV per atom above another structure of this formula, one from our own calculations in space group Cc. That structure has a formation energy of −0.420 eV per atom and 36.0 Å³ per atom, and is listed with 10 atoms in its primitive cell. On its own mesh of k-points, that structure's gap is 1.0 eV in r²SCAN+rVV10 (a full calculation, which looks between those k-points, may find it up to 1 eV narrower, or closed).", "No moments survive from a start with parallel spins.", "It has no gap, as the valence and conduction bands overlap, by at least 0.15 eV.", "With spin–orbit coupling it has no gap, as the valence and conduction bands overlap by at least 0.03 eV. Without it there is none, as they overlap by at least 0.15 eV. The two overlaps come from different k-points, so a change in them needn't all be the coupling's.", "Its bands, in r²SCAN+rVV10, touch or overlap only slightly, and that functional can close a real gap."], "on_the_method": {"known_error": "On compounds with a large volume per atom in our tests, it missed measured formation enthalpies by 0.06 eV per atom and volumes by 1.7% on average. Its competing phases and elements may have used any of our builds. Put on one zero, their energies agreed within 0.13 meV per atom in nine of ten, but about one magnetic run in fifty ended in another state."}}, "run_times": {"relaxation_and_ground_state": ["The learned potential PET-MAD, first guess at the structure, which DFT may not use (10 atoms): 10 s on 4 vCPUs (AMD EPYC).", "r²SCAN+rVV10 single point, 2 runs (10 atoms): 7 s (108 k-points, light settings) and 13 s (3×3×3 k-mesh, spin-polarised) on 4 vCPUs.", "r²SCAN+rVV10 single point, 2 runs (10 atoms): 12 s (288 k-points) and 13 s (108 k-points, spin-polarised, light settings) on 16 vCPUs (Intel Xeon).", "r²SCAN+rVV10 relaxation, 2 runs (10 atoms): 13 s (5×5×5 k-mesh, 5 steps) and 14 s (4×4×4 k-mesh, 7 steps) on 16 vCPUs.", "r²SCAN+rVV10 single point with band energies, 3 runs (10 atoms, 135 k-points): from 12 s (bands at 10 k-points) to 31 s (bands at 241 k-points) on 16 vCPUs (Intel Xeon), summing to 58 s.", "r²SCAN+rVV10 single point with density of states (10 atoms, 4×4×4 k-mesh, 8×8×8 k-mesh for the density of states): 28 s on 16 vCPUs (Intel Xeon).", "r²SCAN+rVV10+SOC single point with density of states (10 atoms, 4×4×4 k-mesh, 8×8×8 k-mesh for the density of states): 3.3 min on 16 vCPUs (AMD EPYC).", "r²SCAN+rVV10+SOC single point with band energies (10 atoms, 4×4×4 k-mesh, bands at 12 k-points): 25 s on 16 vCPUs (Intel Xeon).", "Together these used 98 vCPU-minutes."]}}